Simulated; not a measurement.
{"formula": "Cs2SnCl6", "space_group": "Fm-3m", "property": "Seebeck coefficient against doping and temperature", "of": {"carriers": "holes"}, "method": {"name": "Boltzmann equation at a constant relaxation time, on HSE06's bands with spin–orbit coupling, as our own script fitted them to its levels and r²SCAN's", "program": "The DFT code and BoltzTraP2 26.3.1", "known_error": "In our only tests with gaps over 1 eV in r²SCAN, on three oxides and TiCoSb, whose gaps reach 2.2 eV, it fell short of all 14 measured coefficients, typically by a third."}, "notes": ["BoltzTraP2 interpolated the bands from 40 k-points that symmetry leaves distinct, and misses further points near the edges by about 2 meV.", "Each mass is that of one parabolic band with as many holes and the same conductivity or Seebeck coefficient.", "While one sign of carrier conducts, the coefficient depends on how the relaxation time changes with energy, and not on its length. The second set of values has scattering in proportion to the density of states, which in doped crystals missed measurements by more, nearly always falling short, and sometimes had the wrong sign.", "Doping only moves the Fermi level in the static crystal's bands, which is crude at 10²¹ per cm³. Phonon drag and polarons are left out, and whether the crystal can be so doped or so heated isn't calculated.", "The remaining notes are on the crystal's structure and ground state.", "The gap of a halide in r²SCAN+rVV10 is typically 25 to 35% too narrow, by our tests."], "caution": "Some of these results are doubtful; see the notes after them.", "values": {"net_doping_per_cm3": [1e+18, 1e+19, 1e+20, 1e+21], "seebeck_coefficient_microvolt_per_K": {"300 K": [726, 528, 331, 144], "600 K": [795, 597, 398, 203], "900 K": [837, 639, 441, 245]}, "seebeck_coefficient_with_scattering_by_density_of_states_microvolt_per_K": {"300 K": [652, 454, 263, 103], "600 K": [751, 553, 356, 167], "900 K": [804, 605, 407, 214]}, "conductivity_over_relaxation_time_1e18_per_ohm_m_s": {"300 K": [0.011, 0.11, 1.1, 10], "600 K": [0.0081, 0.081, 0.81, 7.5], "900 K": [0.0063, 0.063, 0.63, 6.0]}, "fermi_level_below_the_valence_band_top_eV": {"300 K": [-0.15, -0.09, -0.03, 0.05], "600 K": [-0.37, -0.25, -0.13, 0.0], "900 K": [-0.6, -0.42, -0.24, -0.06]}, "conductivity_mass_in_electron_masses": {"300 K": [2.5, 2.5, 2.6, 2.8], "600 K": [3.5, 3.5, 3.5, 3.8], "900 K": [4.4, 4.4, 4.5, 4.7]}, "seebeck_mass_in_electron_masses": {"300 K": [6.0, 6.0, 6.0, 5.8], "600 K": [5.2, 5.2, 5.1, 4.9], "900 K": [4.8, 4.8, 4.8, 4.7]}, "highest_power_factor_over_relaxation_time_1e10_W_per_m_K2_s": {"300 K": 21, "600 K": 31, "900 K": 36}, "doping_at_that_power_factor_per_cm3": {"300 K": 7e+20, "600 K": 1e+21, "900 K": 1e+21}, "seebeck_coefficient_at_that_power_factor_microvolt_per_K": {"300 K": 171, "600 K": 203, "900 K": 245}, "gap_of_these_bands_eV": 3.92}, "structure": {"cell": {"a": 10.284}, "sites": [["Cs", "8c", 0.25, 0.25, 0.25], ["Sn", "4a", 0, 0, 0], ["Cl", "24e", 0.2384, 0, 0]], "relaxed_in": "r²SCAN+rVV10", "starting_structure": "a measured one from the Crystallography Open Database"}, "ground_state": {"method": "r²SCAN+rVV10", "program": "dft", "energy_above_hull_meV_per_atom": 0, "magnetic_order": "none"}, "notes_on_the_results": {"notes": ["The bands are r²SCAN's, corrected by a fit to HSE06's own levels at 41 k-points. Near the edges the fit misses a point that is left out of it by about 7 meV, on average.", "The bands have a gap of 3.92 eV, against a gap of 3.07 eV in r²SCAN with spin–orbit coupling.", "Within 0.3 eV of their top, the valence bands have maxima at Γ (one valley, shared by 2 bands), at Γ (one valley, 0.07 eV lower) and at Γ (one valley, shared by 2 bands, 0.27 eV lower).", "The highest power factor is sought among the dopings of 10¹⁷ to 10²¹ per cm³ that give the coefficient the carriers' own sign, and leave the Fermi level within 0.5 eV of the gap. At 600 and 900 K it is still rising at one of those limits."]}, "run_times": {"this_property": ["r²SCAN single point, 2 runs (9 atoms): 5 s (5×5×5 k-mesh) and 6 s (4×4×4 k-mesh) on 4 vCPUs (AMD EPYC).", "r²SCAN single point with band energies, 2 runs (9 atoms, 4×4×4 k-mesh): 7 s (bands at 2 k-points) and 10 s (bands at 20 k-points) on 4 vCPUs (AMD EPYC).", "r²SCAN+SOC single point with band energies, 2 runs (9 atoms, 4×4×4 k-mesh): 8 s (bands at 10 k-points) and 16 s (bands at 51 k-points) on 16 vCPUs (AMD EPYC).", "r²SCAN+SOC single point with band energies, 2 runs (9 atoms, 4×4×4 k-mesh): 14 s (bands at 7 k-points) and 14 s (bands at 3 k-points) on 4 vCPUs (AMD EPYC).", "Gaussian-process model of a hybrid's correction to the bands, 3 runs: 1 to 2 s each on 4 vCPUs (AMD EPYC), summing to 5 s.", "HSE06+SOC single point with band energies, 2 runs (9 atoms, 16 k-points, light settings): 39 s (bands at 10 k-points) and 81 s (bands at 28 k-points) on 16 vCPUs (AMD EPYC).", "BoltzTraP2, band interpolation and Boltzmann transport (9 atoms, 12 bands, 40 irreducible k-points): 5 s on 4 vCPUs (AMD EPYC).", "BoltzTraP2, band interpolation and search for valleys (9 atoms, 12 bands, 40 irreducible k-points): 2 s on 4 vCPUs (AMD EPYC).", "Together these used 43 vCPU-minutes."]}}